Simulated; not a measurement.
{"formula": "Na2Hg2PoO6", "space_group": "C2/m", "property": "relaxed structure and formation energy", "method": {"name": "r²SCAN", "program": "our DFT code", "known_error": "On oxides and halides in our tests, it missed measured formation enthalpies by 0.07 eV per atom and volumes by 1% on average."}, "notes": ["A learned potential took the relaxation's first steps, and DFT finished it. No distortion of lower symmetry was looked for, except any that an order of spins or orbitals brings, so the crystal may be unstable against one.", "The values with spin–orbit coupling rest on a further run, with no atom moved. All the others leave it out. In our tests on six compounds, our DFT code and VASP differed by 0.01 eV per atom on average in the coupling's effect on the formation energy.", "The hull is built from a list of measured and predicted phases of these elements, in the same method. Most of those were relaxed by a learned potential and then loosely by DFT, which in a few left the potential's cell as it was.", "Without spin–orbit coupling, which lowers free atoms of Tl, Pb, Bi and Po, the cohesive energy is too high.", "The density takes Po's mass number as 209.", "A label such as O1 counts that element's sites, in the structure's order.", "Our list of phases has no other structure of this formula, so none was compared.", "Nearly all the compounds of Po from which the hull is built are copies of like elements' compounds, so a missing competing phase is likelier than usual.", "Polonium has no stable isotope, so this crystal is radioactive."], "caution": "Some of these results are doubtful; see the notes after them.", "structure": {"cell": {"a": 5.926, "b": 10.222, "c": 5.882, "beta": 94.24}, "sites": [["Na", "4g", 0, 0.3402, 0], ["Hg", "4h", 0, 0.1574, 0.5], ["Po", "2a", 0, 0, 0], ["O", "4i", 0.2637, 0, 0.814], ["O", "8j", 0.1524, 0.1517, 0.2047]], "relaxed_in": "r²SCAN", "before_relaxation": {"source": "a guess, made by putting other elements into another crystal's structure, with its cell estimated from like compounds, by learned potentials and a fit to DFT's volumes", "space_group": "C2/m", "cell": {"a": 5.926, "b": 10.137, "c": 5.885, "beta": 94.8}, "sites": [["Na", "4g", 0, 0.3408, 0], ["Hg", "4h", 0, 0.157, 0.5], ["Po", "2a", 0, 0, 0], ["O", "4i", 0.2631, 0, 0.8117], ["O", "8j", 0.1537, 0.1526, 0.2059]]}}, "values": {"formation_energy_eV_per_atom": -0.956, "energy_above_hull_meV_per_atom": 22, "cohesive_energy_eV_per_atom": 2.98, "band_gap_eV": 1.77, "gap_is_direct": false, "least_direct_gap_eV": 2.06, "density_g_per_cm3": 7.03, "volume_Å3_per_atom": 16.15, "magnetic_order": "none", "formation_energy_with_spin_orbit_eV_per_atom": -0.896, "band_gap_with_spin_orbit_eV": 1.79, "least_direct_gap_with_spin_orbit_eV": 2.09, "dimensions_of_bonding": 3, "is_polar": false, "nearest_neighbours_Å": {"Po–O": 1.97, "Hg–O": 2.02, "Na–O": 2.37}, "neighbours": {"Na": "6 O (2 at 2.37, 2 at 2.41 and 2 at 2.46 Å) [NaO₆ octahedron, angles 73 to 104°]", "Hg": "4 O (2 at 2.02 and 2 at 2.83 Å, the nearest two 177° apart) [HgO₄, with angles of 71, 107, 111 and 177°; 2 more O at 3.25 Å]", "Po": "6 O (2 at 1.97 and 4 at 2.12 Å) [PoO₆ octahedron, angles 86 to 94°]", "O1": "1 Po at 1.97 Å, 2 Na at 2.37 Å and 2 Hg at 2.83 Å", "O2": "1 Hg at 2.02 Å, 1 Po at 2.12 Å (Hg–O–Po 108°) and 2 Na at 2.41 and 2.46 Å"}, "shortest_distances_of_other_pairs_Å": {"Hg–Hg": 3.22, "Na–Na": 3.27, "Hg–Po": 3.35, "Na–Po": 3.38, "Na–Hg": 3.48}, "lowest_mixture_of_other_formulas": [{"formula": "Na4PoO5", "space_group": "P-1", "share_of_atoms": 0.455, "formation_energy_eV_per_atom": -1.5, "structure_is_by_analogy": true}, {"formula": "HgO", "space_group": "Pnma", "share_of_atoms": 0.364, "formation_energy_eV_per_atom": -0.403, "structure_is_from": "the Materials Project"}, {"formula": "PoO2", "space_group": "Pbca", "share_of_atoms": 0.136, "formation_energy_eV_per_atom": -1.09, "structure_is_by_analogy": true}, {"formula": "O2", "space_group": "C2/m", "share_of_atoms": 0.045, "formation_energy_eV_per_atom": -0.028, "structure_is_from": "the Materials Project"}], "energy_above_that_mixture_meV_per_atom": 22}, "notes_on_the_results": {"notes": ["Through its 6 O, Na shares edges with 3 Na and 3 Po, and corners with 8 Hg. Through its 4 O, Hg shares edges with 1 Hg and 2 Po, and corners with 8 Na. Through its 6 O, Po shares edges with 6 Na and 4 Hg.", "The formation energy is relative to bcc Na, solid Hg, simple cubic Po and O₂ molecules.", "The PoO₂ in the mixture lies 73 meV per atom below a measured form, which is in space group Fm-3m (COD 1534201).", "The relaxed crystal is itself among the listed phases, one built by analogy with a form of Na₂Hg₂TeO₆.", "No moments survive from a start with parallel spins.", "The band gap is indirect, from the zone-boundary point k = (0.5, 0.5, 0) to Γ. The least direct gap lies at a point near k = (0.14, 0.04, 0.09). Here k is in the reciprocal axes of the conventional cell.", "Spin–orbit coupling narrows the gap in r²SCAN little, if at all. In our tests on such compounds of Pb, Bi or Po, that gap was typically 20 to 30% narrower than HSE06's, which may itself be too wide."]}, "run_times": {"relaxation_and_ground_state": ["The learned potential PET-MAD, first guess at the structure, which DFT may not use (11 atoms): 8 s on 4 vCPUs (AMD EPYC).", "Our DFT code, r²SCAN single point, 3 runs (11 atoms): from 7 s (32 k-points) to 74 s (60 k-points, spin-polarised) on 4 vCPUs (Intel Xeon), summing to 1.9 min.", "Our DFT code, r²SCAN relaxation (11 atoms, 60 k-points, 13 steps): 2.4 min on 4 vCPUs (Intel Xeon).", "Our DFT code, r²SCAN single point with band energies (11 atoms, 60 k-points, bands at 111 k-points): 14 s on 16 vCPUs (Intel Xeon).", "Our DFT code, r²SCAN single point with band energies, 2 runs (11 atoms, 60 k-points): 22 s (bands at 57 k-points) and 25 s (bands at 25 k-points) on 4 vCPUs (Intel Xeon).", "Our DFT code, r²SCAN+SOC single point with band energies (11 atoms, 32 k-points, bands at 13 k-points): 24 s on 16 vCPUs (Intel Xeon).", "Together these used 31 vCPU-minutes."]}}